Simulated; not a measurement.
{"formula": "Ca3ZnGe5O14", "space_group": "P321", "property": "band gap", "method": {"name": "HSE06, without phonons or spin–orbit coupling, but for the values that name the coupling", "program": "dft"}, "notes": ["HSE06's band edges were sought on its k-mesh, at points where the ground state's bands lie at or near their edges, and where its own levels pointed to a narrower gap. So a place that symmetry doesn't fix is usually taken from those bands, and is only rough.", "Coordinates of k are in the reciprocal axes of the conventional cell."], "values": {"band_gap_eV": 4.54, "gap_type": "indirect", "valence_top_at": "near k = (0, 0, 0.17)", "conduction_bottom_at": "Γ", "least_direct_gap_eV": 4.61, "least_direct_gap_at": "near k = (0, 0, 0.02)", "band_gap_with_spin_orbit_eV": 4.54}, "structure": {"cell": {"a": 8.013, "c": 5.071}, "sites": [["Ca", "3e", 0.4138, 0, 0], ["Zn", "1a", 0, 0, 0], ["Ge", "2d", "1/3", "2/3", 0.5229], ["Ge", "3f", 0.7598, 0, 0.5], ["O", "2d", "1/3", "2/3", 0.1864], ["O", "6g", 0.0845, 0.2318, 0.258], ["O", "6g", 0.1434, 0.6797, 0.6848]], "relaxed_in": "r²SCAN", "starting_structure": "a calculated one from the Alexandria database"}, "ground_state": {"method": "r²SCAN", "program": "dft", "energy_above_hull_meV_per_atom": 25, "band_gap_eV": 3.26, "magnetic_order": "none"}, "notes_on_the_results": {"notes": ["At their nearest, the two edges' k-points lie 0.22 Å⁻¹ apart.", "Spin–orbit coupling doesn't change the gap in r²SCAN on this structure, and so is taken not to change HSE06's."], "on_the_method": {"known_error": "In our tests on crystals other than halides to which it gave 4 to 6 eV, HSE06 missed 14 measured band gaps by 0.4 eV on average, nearly always too narrow, and 28 edges of absorption by as much, either way."}}, "run_times": {"this_property": ["HSE06 single point with band energies (23 atoms, 36 k-points, bands at 4 k-points): 58 s on 16 vCPUs (AMD EPYC).", "r²SCAN+SOC single point with band energies (23 atoms, 36 k-points, with a search for the band edges over many further k-points): 93 s on 16 vCPUs (AMD EPYC).", "Together these used 40 vCPU-minutes.", "Of these, the runs added for a study of the band edges with spin–orbit coupling (methods run: r²SCAN+SOC) used 25 vCPU-minutes.", "A calculation may also rest on runs that weren't added for it."]}}